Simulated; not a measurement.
{"formula": "Ca4Al6O12Te", "space_group": "I-43m", "property": "pair of antisites", "of": {"defect": "Al and Ca on each other's sites", "charge": 0}, "method": {"name": "r²SCAN supercell, relaxed in a fixed cell", "program": "dft", "known_error": "It wasn't checked against measurement; in our tests larger cells changed it by up to 0.52 eV, and may change it by more where the two atoms aren't neighbours or leave their sites."}, "notes": ["Two nearby atoms of unlike elements, from among Al, Ca and Te, were exchanged in a supercell of 92 atoms that repeats every 13.0 Å, and all atoms were relaxed in the fixed cell.", "Only the neutral defect was calculated, though in a crystal with a gap a charged one may cost less.", "The values leave out spin–orbit coupling.", "The remaining notes are on the crystal's structure and ground state.", "The gap in r²SCAN is typically 20 to 30% too narrow, by our tests.", "With spin–orbit coupling a gap in r²SCAN is usually too narrow, so it needn't be nearer the real one than the gap without."], "values": {"energy_to_exchange_two_nearby_atoms_eV": 3.58}, "structure": {"cell": {"a": 9.161}, "sites": [["Ca", "8c", 0.1968, 0.1968, 0.1968], ["Al", "12d", 0.25, 0.5, 0], ["O", "24g", 0.1504, 0.1504, 0.4371], ["Te", "2a", 0, 0, 0]], "relaxed_in": "r²SCAN", "starting_structure": "a calculated one from the Materials Project"}, "ground_state": {"method": "r²SCAN", "program": "dft", "energy_above_hull_meV_per_atom": 0, "magnetic_order": "none"}, "notes_on_the_results": {"notes": ["The cheapest pair that stays exchanged is Al–Ca (3.35 Å), whose exchange takes 3.58 eV.", "The mean distance to the atoms that were nearest to each site goes from 1.75 to 2.18 Å with Ca on Al's site (4 O) and from 2.28 to 1.82 Å with Al on Ca's site (3 O). The distances that shorten by 0.4 Å or more, to under 3.6 Å, are 1 Al–O from 2.28 to 1.74 Å, 2 Al–O from 2.28 to 1.85 Å, 1 Ca–O from 3.09 to 2.62 Å, 1 Ca–O from 3.96 to 3.53 Å, 1 Al–O from 3.89 to 3.34 Å, 1 Al–O from 3.96 to 3.56 Å and 5 more, which may include new bonds. One O atom moves by 0.7 Å.", "The crystal's gap in r²SCAN is 3.67 eV, and the swap leaves no level deep in it, and no free electrons or holes. Its filled levels lie up to about 0.1 eV above the valence band.", "A learned potential (PET-OMat) finds the crystal itself ready to distort, which may be its own error, so DFT started from the undistorted crystal. Other minima weren't looked for, and one may be lower. Also relaxed: Al–Te (5.12 Å), 9.90 eV higher. Ca–Te (3.12 Å) and Ca–Te (4.81 Å) don't count, since on relaxing one of the two atoms goes back to its own site."]}, "run_times": {"this_property": ["The learned potential PET-OMat, relaxations of a supercell with an antisite pair, 2 runs (92 atoms): 61 s (3 defect positions) and 61 s (1 defect position) on 16 vCPUs (AMD EPYC).", "r²SCAN relaxation in a fixed cell, 6 runs (92 atoms, 4 k-points): from 28 s (6 steps) to 84 s (17 steps) on 16 vCPUs (AMD EPYC), summing to 5.4 min.", "r²SCAN single point, 9 runs (92 atoms): from 17 s (4 k-points, spin-polarised) to 52 s (16 k-points) on 16 vCPUs (AMD EPYC), summing to 4.3 min.", "r²SCAN single point, 2 runs (23 atoms): 10 s (16 k-points) and 13 s (4×4×4 k-mesh) on 4 vCPUs (AMD EPYC).", "Together these used 3.1 vCPU-hours.", "Its runs, timed or not, include those on the perfect crystal."]}}